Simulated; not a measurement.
{"material": "amorphous Sb₄₈Se₅₂", "nominal_atomic_percent": {"Sb": 48.0, "Se": 52.0}, "how_its_cells_were_made": "A learned potential (a NEP) cooled 6 melts of about 100 atoms (starting temperature 1200 K) at 0.7 K/ps, under 0.3 GPa, and another, PET-MAD, annealed them. VASP, in r²SCAN+rVV10 without spin, then relaxed each glass's atoms and volume at 0 K. The melts were cooled under a load, which was chosen to bring six trial glasses near their measured densities. So fast a quench leaves more disorder than a real glass has, and the composition may really crystallise or unmix.", "cells": 5, "density": {"method": "The volume that VASP's r²SCAN+rVV10 gave after the learned potential's quench.", "known_error": "It was about 4% under the measured density in 32 chalcogenide glasses and films.", "g_per_cm3": 5.35}, "thermal_conductivity": {"method": "Calculated by the harmonic theory of Allen and Feldman, in r²SCAN+rVV10 without spin, by our plane-wave PAW DFT code. That relaxed each cell's atoms again at its volume, to 0.003 eV/Å, and found its force constants by perturbation theory, at 300 eV and Γ. They were interpolated to 4×4×4 wavevectors, with the long-ranged forces of the Born charges. Those forces are left out in cells 1 and 2, and the levels there are smeared by 0.05 eV. A mode's diffusivity sums its couplings to the others by the heat flux, and we gave that sum's delta function a Gaussian's standard deviation of 0.32 to 0.33 meV, which is four spacings of the lower half of the modes. The modes have Bose–Einstein statistics, and the structure is frozen at every temperature. Anharmonicity, the long free paths of sound waves, any electrons' heat and a film's interfaces are left out.", "known_error": "It usually reads low, and it failed its check on changes. For about 35 chalcogenide glasses and films at room temperature, it gave a median of about 0.75 of the measured value, and 0.6 to 1.15 for eight in ten. Most bulk selenides read about 0.7, as did Ge₂Sb₂Te₅, the best-measured film, while one laboratory's films and two Te-rich glasses mostly read high. It followed the changes among bulk Ge–Ga–Se glasses, but among like tellurides it did worse than assuming none. Other temperatures are unchecked, and many such glasses soften or crystallise below 600 K.", "numerical_tests": "In tests on about ten chalcogenide cells, another k-point moved the value at 300 K by up to 4%, and the recommended 500 eV by about 1% at most. Leaving out the Born charges' forces lowered it by 2 to 6%. VASP's force constants, with our own sum, gave 7% more in one cell. Twice the atoms moved GeSe₂'s by −1 ± 3%.", "cautions": ["Some of these results are doubtful; see the notes after them."], "at_300_k_w_per_m_k": 0.17, "its_standard_error_over_the_cells": 0.006, "by_cell_at_300_k_w_per_m_k": {"1": 0.16, "2": 0.162, "3": 0.169, "4": 0.192, "5": 0.168}, "thermal_diffusivity_at_300_k_mm2_per_s": 0.131, "by_temperature_w_per_m_k": {"100 K": 0.154, "150 K": 0.163, "200 K": 0.167, "250 K": 0.169, "300 K": 0.17, "400 K": 0.172, "500 K": 0.172, "600 K": 0.172}, "notes_on_the_results": {"cautions": ["In cells 1 and 5, some interpolated modes away from Γ are imaginary, and are left out.", "In cell 5, halving or doubling the Gaussian changes the value at 100 K by 10%.", "Cell 2: Its response to a field was very uneven, or off by over 10% by the program's estimate, so it was run again without the field."]}}, "minimum_thermal_conductivity": {"method": "Cahill and Pohl's formula, for comparison, with the speeds of sound from Voigt's averages of VASP's r²SCAN+rVV10 elastic constants. For those a learned potential proposed how the ions follow a strain.", "known_error": "It reads high. For about 35 chalcogenides, the value at 300 K was a median 1.3 times the measured one, and 1.1 to 2.1 for eight in ten. Such cells' Young's moduli average about 14% under the measured ones, so the speeds are probably a little low.", "longitudinal_and_transverse_speeds_km_per_s": [2.28, 1.24], "at_300_k_w_per_m_k": 0.27, "at_high_temperature_w_per_m_k": 0.27}, "thermodynamics": {"method": "Our harmonic sums over the same r²SCAN+rVV10 modes of our DFT code, at constant volume.", "known_error": "They weren't checked against measurements. They leave out anharmonicity, expansion, the glass transition and the configurational entropy.", "heat_capacity_j_per_g_k": {"100 K": 0.196, "150 K": 0.222, "200 K": 0.234, "250 K": 0.239, "300 K": 0.243, "400 K": 0.246, "500 K": 0.248, "600 K": 0.249}, "vibrational_entropy_at_300_k_j_per_k_and_mole_of_atoms": 45.7, "zero_point_energy_mev_per_atom": 21.1}, "vibrations": {"method": "Our sums over the same harmonic r²SCAN+rVV10 modes and Allen–Feldman diffusivities of our DFT code, with the cells pooled. A participation ratio is 1 where all atoms share a mode's energy equally.", "known_error": "They weren't checked against measurements. In four cells of various glasses, VASP's wavenumbers agreed within about 5 cm⁻¹ (root mean square). So small a cell describes the lowest band poorly, and overstates a localised mode's participation ratio.", "columns": ["per cent of the modes", "their mean diffusivity in mm²/s", "per cent of the conductivity at 300 K", "their mean participation ratio at Γ", "per cent of the infrared intensity at Γ, by the Born charges of cells 3, 4 and 5"], "by_wavenumber_per_cm": {"0 to 20": [2.8, 0.539, 12.0, 0.42, 0.3], "20 to 40": [10.2, 0.281, 22.6, 0.49, 2.7], "40 to 60": [13.4, 0.201, 21.0, 0.49, 4.1], "60 to 80": [13.2, 0.147, 15.2, 0.46, 8.6], "80 to 100": [11.1, 0.109, 9.4, 0.39, 8.0], "100 to 120": [7.1, 0.071, 3.9, 0.25, 9.8], "120 to 140": [3.9, 0.044, 1.3, 0.13, 9.9], "140 to 160": [7.7, 0.049, 2.8, 0.16, 15.4], "160 to 180": [8.1, 0.056, 3.4, 0.21, 17.7], "180 to 200": [10.1, 0.062, 4.6, 0.25, 14.4], "200 to 220": [9.7, 0.05, 3.5, 0.23, 7.1], "220 to 240": [2.5, 0.018, 0.3, 0.09, 1.9], "240 to 260": [0.1, 0.0, 0.0, 0.02, 0.0]}}, "dielectric_response": {"method": "Perturbation theory in r²SCAN+rVV10 by our DFT code, on one shifted k-point, with the ions' part from the harmonic modes at Γ. One soft mode can dominate that part in a cell, so these are medians over cells 3, 4 and 5.", "known_error": "These weren't checked against measurements, and defect levels in a quenched cell's gap can inflate them. In 99 chalcogenide cells the electronic constant was a median 6% above that of a method in VASP, and the static one 9%. In cells 3, 4 and 5, the program warned that the k-points may be too few for this response.", "electronic_dielectric_constant": 13.0, "static_dielectric_constant": 34.4, "mean_born_charges_e": {"Sb": 2.5, "Se": -2.31}}, "notes_on_the_results": {"remarks": ["One melt gave no relaxation. The relaxation stalled."]}, "run_times": ["r²SCAN+rVV10 relaxation, perturbation theory and Allen–Feldman sums in our DFT code, 2 runs (100 atoms): 1,071 to 1,077 s each on 16 vCPUs (AMD EPYC).", "r²SCAN+rVV10 relaxation, perturbation theory with a field and Allen–Feldman sums in our DFT code, 4 runs (100 atoms): 1,073 to 1,156 s each on 16 vCPUs (AMD EPYC)."]}